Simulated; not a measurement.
{"formula": "CrSiSe2F", "space_group": "P4/mmm", "property": "relaxed structure and formation energy", "method": {"name": "r²SCAN", "program": "dft", "known_error": "On magnetic metals in our tests, it missed measured formation enthalpies by 0.08 eV per atom and volumes by 2% on average. Its competing phases and elements may have used any of our builds. Put on one zero, their energies agreed within 0.13 meV per atom in nine of ten, but about one magnetic run in fifty ended in another state."}, "notes": ["A learned potential took the relaxation's first steps, and DFT finished it. No distortion of lower symmetry was looked for, except any that an order of spins or orbitals brings, so the crystal may be unstable against one.", "The hull is built from a list of measured and predicted phases of these elements, in the same method. Most of those were relaxed by a learned potential and then loosely by DFT, which in a few left the potential's cell as it was.", "In our tests the cohesive energies of 22 transition metals missed by 0.4 eV per atom on average, and a compound carries its elements' errors in proportion.", "The states at the Fermi level are averaged over about 0.1 eV.", "Our list of phases has no other structure of this formula, so none was compared.", "Without a U, r²SCAN can turn an insulating sulfide or selenide with moments into a metal, as r²SCAN did GaV₄S₈ in our tests, though most such metals had no gap in HSE06 either.", "r²SCAN can give a metal moments that are too large, or that the real one lacks, and can choose the wrong order."], "caution": "Some of these results are doubtful; see the notes after them.", "values": {"formation_energy_eV_per_atom": -0.655, "energy_above_hull_meV_per_atom": 692, "cohesive_energy_eV_per_atom": 3.47, "band_gap_eV": 0.0, "states_at_fermi_level_per_eV_per_atom": 0.47, "unenhanced_sommerfeld_coefficient_mJ_per_K2_per_mol_of_atoms": 1.1, "density_g_per_cm3": 4.85, "volume_Å3_per_atom": 17.59, "magnetic_order": "antiferromagnetic", "kind_of_order_is_decided_in_this_method": false, "net_moment_μB_per_formula_unit": 0.0, "dimensions_of_bonding": 3, "is_polar": false, "nearest_neighbours_Å": {"Si–F": 1.84, "Si–Se": 2.44, "Cr–Se": 3.06}, "neighbours": {"Cr": "8 Se at 3.06 Å [CrSe₈ cube]", "Si": "2 F at 1.84 Å (180° apart) and 4 Se at 2.44 Å [SiF₂Se₄ octahedron]", "Se": "2 Si at 2.44 Å (180° apart) and 4 Cr at 3.06 Å", "F": "2 Si at 1.84 Å (180° apart)"}, "shortest_distances_of_other_pairs_Å": {"Cr–Cr": 3.69, "Si–Si": 3.69, "Cr–Si": 3.91}, "lowest_mixture_of_other_formulas": [{"formula": "Cr2Se3", "space_group": "R-3", "share_of_atoms": 0.333, "formation_energy_eV_per_atom": -0.834, "structure_is_from": "the Materials Project"}, {"formula": "CrSiSe3", "space_group": "R-3", "share_of_atoms": 0.333, "formation_energy_eV_per_atom": -0.673, "structure_is_by_analogy": true}, {"formula": "SiF4", "space_group": "I-43m", "share_of_atoms": 0.25, "formation_energy_eV_per_atom": -3.381, "structure_is_from": "the Materials Project"}, {"formula": "Si", "share_of_atoms": 0.083}], "energy_above_that_mixture_meV_per_atom": 692}, "structure": {"cell": {"a": 4.885, "c": 3.685}, "sites": [["Cr", "1a", 0, 0, 0], ["Si", "1d", 0.5, 0.5, 0.5], ["Se", "2e", 0, 0.5, 0.5], ["F", "1c", 0.5, 0.5, 0]], "relaxed_in": "r²SCAN", "before_relaxation": {"source": "a calculated one from the Alexandria database", "space_group": "P4/mmm", "cell": {"a": 4.942, "c": 3.76}, "sites": [["Cr", "1a", 0, 0, 0], ["Si", "1d", 0.5, 0.5, 0.5], ["Se", "2e", 0, 0.5, 0.5], ["F", "1c", 0.5, 0.5, 0]]}}, "notes_on_the_results": {"notes": ["Through its 8 Se, Cr shares faces with 2 Cr, edges with 4 Cr and 8 Si, and corners with 8 Cr. Through its 4 Se and 2 F, Si shares edges with 8 Cr, and corners with 6 Si (Si–F/Se–Si 180°).", "The formation energy is relative to antiferromagnetic bcc Cr, diamond Si, trigonal Se and F₂ molecules.", "The magnetic order is undecided, since the lowest states are too close to rank with confidence."]}, "run_times": {"relaxation_and_ground_state": ["The learned potential PET-OMat, first guess at the structure, which DFT may not use (5 atoms): 8 s on 4 vCPUs (AMD EPYC).", "r²SCAN single point, 17 runs (spin-polarised): from 4 s (5 atoms, 96 k-points) to 34 s (5 atoms, 200 k-points, light settings) on 4 vCPUs (Intel Xeon), summing to 3.5 min.", "r²SCAN single point, 3 runs (spin-polarised): from 14 s to 21 s (both of those: 20 atoms, 128 k-points, light settings) on 16 vCPUs (Intel Xeon), summing to 54 s.", "r²SCAN relaxation (5 atoms, 432 k-points, spin-polarised, 6 steps): 71 s on 4 vCPUs (Intel Xeon).", "r²SCAN relaxation, 4 runs (spin-polarised): from 9 s (5 atoms, 980 k-points, 5 steps) to 24 s (10 atoms, 216 k-points, 6 steps) on 16 vCPUs (Intel Xeon), summing to 66 s.", "r²SCAN single point with band energies (10 atoms, 8×8×8 k-mesh, bands at 145 k-points, spin-polarised): 44 s on 16 vCPUs (Intel Xeon).", "Together these used 63 vCPU-minutes."]}}